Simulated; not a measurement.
{"property": "capture of carriers at a defect's level", "host": "α-quartz SiO₂", "formula": "SiO2", "space_group": "P3_221", "defect": "Hf on a site of Si next to a vacancy of Si", "symbol": "Hf_Si–v_Si", "level": "(+1/0)", "series": ["Capture at the levels of Hf_Si–v_Si in α-quartz SiO₂", "Capture at the (+1/0) level of Hf_Si in α-quartz SiO₂, alone and with a neighbouring defect", "Capture at the (+1/0) level of v_Si in α-quartz SiO₂, alone and with a neighbouring defect"], "method": "Every value is calculated by DFT, and not measured, in our plane-wave PAW DFT code. Each is under its method's name: the screened hybrid HSE06; DD-r²SCAN, which is r²SCAN with a share of 1/ε∞ = 0.417 of unscreened exact exchange; the middle-range hybrid HISS; or plain r²SCAN, whose gap is too narrow. The cell has 144 sites, on r²SCAN's lattice, with one mean-value k-point and smooth cutoffs centred on 510 eV (HSE06 and HISS) and 540 eV (DD-r²SCAN and r²SCAN). Each charge's start came from a search of many sites, shapes and spins in r²SCAN and HSE06, on an earlier build. HSE06 relaxed those starts. To find two states that a downhill path joins, one charge's structure is then given the other charge and relaxed. Each method relaxed both states at those spins, and followed each along the line through the minima, with closed shells kept unpolarised. Lower electronic states were searched for at both minima's structures, and not at the other points. The points take a looser SCF tolerance than the default, which moved a test's energy by under 0.2 meV. Where the carrier leaves its orbital on the defect, the difference of the two curves is extended as a straight line. Levels have Kumagai and Oba's correction (Phys. Rev. B 89, 195205), and count from that method's own band edges. The ions beyond the cell are added, as a second vibration that a point charge displaces, to the relaxation energies, Huang–Rhys factors, light, barriers and cross-sections. Cross-sections follow Alkauskas, Yan and Van de Walle (Phys. Rev. B 90, 075202), on each method's anharmonic curves. All take HSE06's electron–phonon coupling with the bands within 26 meV of the edge, uncorrected for the cell's charge, and a point charge's Sommerfeld factor at HSE06's harmonic mean mass. That analysis is by our own code. There is no spin–orbit coupling, dispersion term, vibrational entropy or narrowing of the gap by vibrations.", "lab_check": {"result": "This kind missed most of the marks that were set before it was compared with measurements. Only its levels passed. The figures are HSE06's, mostly for Si, Ge and GaN, and no gate oxide or silicon nitride was checked.", "levels": "Passed in HSE06 and DD-r²SCAN, and missed in the other two. 55 of 57 were found, and missed by 0.13 eV on average (10% of the gap), and by up to 0.67. DD-r²SCAN's missed by 0.13, HISS's by 0.18 and r²SCAN's by 0.28. Differences within a host missed by 0.14 eV, which is 90% of their mean size, though those over 0.2 eV had the right sign in 93% of pairs. The only three in oxides (Ga₂O₃ and ZnO) were all about 0.4 eV too shallow (34 to 71% of their depth). HSE06's gaps of GaN and AlN are 8% too narrow, and the other hybrids' 5 to 16% too wide. Oxides' gaps may be further off.", "relaxation_energies": "Missed. 20 were too large by 0.17 eV on average (53% of the measured mean), as an offset and not a factor, and the other hybrids' were larger still. In GaN about 0.07 eV of that comes from how the measured ones are defined. Changes within a host were good to 28%, and those over 0.1 eV had the right sign in 96% of pairs. Ten phonon energies were 37% too low, largely as they leave out the ions beyond the cell.", "light": "Missed. All 16 energies were too low, by 0.45 eV on average (17%; DD-r²SCAN's missed by 12% and HISS's by 11%) and by up to 1.3 in ZnO, though changes over 0.2 eV within a host all had the right sign. Ten widths in GaN were within 11% on average, but their order was unreliable.", "cross_sections": "Missed badly. 30 of 44 got a value. The 16 that release under three times their relaxation energy were off by a median factor of 10, and by up to 10⁵. The other 14 were off by a median factor of about 6,000, and by up to 10¹⁰ or more, nearly all too low, as were all 7 at attractive centres.", "barriers": "Missed. The cross-sections' own had a value for only 11, which missed by 0.02 eV on average, or as much as their size. Of the 16 classical barriers on the curves, 8 were under 0.1 eV, and the rest were 0.12 to 2.3 eV. So a high barrier or a small cross-section here doesn't show that the real capture is slow."}, "known_error": "A random sample, of 69 levels of 25 defects, was repeated in HSE06 in a cell about twice as large, at one k-point. In gaps over 2 eV the levels moved by 0.3% of the gap on average, the relaxation energies by 1.5% of their mean and the barriers by 5% of theirs. In narrower gaps those were 1.3%, 7% and 27%, the last mostly in a few cases. Cross-sections typically moved under twofold, but at worst by over 10⁵ (in Ge). By the later, fuller set of those repeats, about one in nine distances between the minima, and one in seven Huang–Rhys factors, moved by 10% or more. Searching 26 crossings in all coordinates changed their barriers by about 20% of their mean, and lowered 5 by over 0.1 eV. In a small cell, VASP's HSE06 repeated 172 sums of the two relaxation energies to 0.3% of their mean in the wider gaps, and to 0.5% in the narrower. In one more it ended in another electronic state, and was 55% higher. A barrier that rests on an extended curve is rough. Searching 61 defects again, with three times the random moves, found a lower state at 7 of their 183 stable charges (4%).", "definitions": "Q is the mass-weighted distance along the straight line from the higher charge's minimum (x = 0) to the lower's (x = 1). A charge's relaxation energy is its energy at the other's structure above its own minimum. Its phonon energy is from the cell's curvature along Q about that minimum, and its Huang–Rhys factor counts the phonons in its relaxation. A barrier on the curves is the least classical energy at which the two states meet, with the carrier at its band's edge. Tunnelling or a crossing off the line can make a real activation energy far lower, and a repulsive centre's field adds to it. Marcus's is (released − λ)²/4λ, for the mean relaxation energy λ, where the two are within twofold. A capture is inverted if it releases more than the final charge's relaxation energy. Light's energies are vertical ones, between the level and that band's edge. They're given where they lie in the gap and both charges keep the carrier on the defect, and don't show that it glows. A width is at half height, for a Gaussian. It takes one vibration along the line for all those in the cell, and so is narrower than they would give wherever soft and stiff ones both take part. A cross-section is for direct capture by many phonons alone, into one final structure, and is the coefficient over √(3kT/m), with the density-of-states mass. It leaves out capture through excited or hydrogen-like states, other vibrations, Auger capture and light, so a real one can be far larger. The carrier is taken to be in its band, though many oxides trap holes by themselves. A host's atom between the sites, with an empty site beside it, has sometimes just swung aside by about 1 Å, with its bonds whole. A small v is a vacancy.", "notes_with_values_in_HSE06_unless_they_name_another_method": ["Some of these results are doubtful; see the notes after them."], "band_gap_eV": {"HSE06": 7.82, "DD-r²SCAN": 10.58, "HISS": 8.97, "r²SCAN": 6.61}, "level_above_valence_band_eV": {"HSE06": 1.01, "DD-r²SCAN": 2.77, "HISS": 1.63, "r²SCAN": 0.26}, "distance_between_the_minima_u½Å": {"HSE06": 4.95, "DD-r²SCAN": 5.08, "HISS": 5.03, "r²SCAN": 4.42}, "longest_move_of_an_atom_Å": {"HSE06": 0.26, "DD-r²SCAN": 0.27, "HISS": 0.26, "r²SCAN": 0.23}, "part_of_each_relaxation_energy_from_ions_beyond_the_cell_eV": 0.33, "states": [{"charge": 1, "net_spin_μB": 1, "structure_in_HSE06": "One O lies between the sites, with 2 O at 1.41 to 1.43 Å and 1 Hf at 2.41 Å. One Hf lies 0.68 Å from a 4-fold site of Si, with 6 O at 1.89 to 2.72 Å. A 4-fold site of Si is empty, 1.30 Å from the O and 2.39 Å from the Hf. Those two atoms are 2.41 Å apart.", "relaxation_is_a_rough_one_from_an_extended_curve_in": "HSE06 and r²SCAN", "relaxation_energy_eV": {"HSE06": 1.41, "DD-r²SCAN": 1.89, "HISS": 1.72, "r²SCAN": 1.01}, "phonon_energy_meV": {"HSE06": 19, "DD-r²SCAN": 20, "HISS": 20, "r²SCAN": 18}, "Huang_Rhys_factor": {"HSE06": 58.0, "DD-r²SCAN": 79.0, "HISS": 71.0, "r²SCAN": 40.0}}, {"charge": 0, "net_spin_μB": 0, "structure_in_HSE06": "One O lies between the sites, with 2 O at 1.41 to 1.43 Å and 1 Hf at 2.50 Å. One Hf lies about midway between a 4-fold site of Si and a 2-fold site of O, both empty, with 6 O at 1.89 to 2.83 Å. A 4-fold site of Si is empty, 1.27 Å from the O and 2.27 Å from the Hf. Those two atoms are 2.50 Å apart.", "relaxation_energy_eV": {"HSE06": 1.93, "DD-r²SCAN": 2.11, "HISS": 2.07, "r²SCAN": 1.65}, "phonon_energy_meV": {"HSE06": 28, "DD-r²SCAN": 29, "HISS": 29, "r²SCAN": 27}, "Huang_Rhys_factor": {"HSE06": 60.0, "DD-r²SCAN": 64.0, "HISS": 63.0, "r²SCAN": 51.0}}], "electron_capture": {"reaction": "Hf_Si–v_Si(+1) + e⁻ → Hf_Si–v_Si(0)", "centre": "attractive", "energy_released_eV": {"HSE06": 6.81, "DD-r²SCAN": 7.81, "HISS": 7.35, "r²SCAN": 6.35}, "barrier_on_the_curves_eV": {"HSE06": "over 2.5", "DD-r²SCAN": "over 2.5", "HISS": "over 2.5", "r²SCAN": "over 2.5"}, "Marcus's_barrier_eV": {"HSE06": "over 2.5", "DD-r²SCAN": "over 2.5", "HISS": "over 2.5", "r²SCAN": "over 2.5"}, "emitted_light_eV": {"HSE06": 4.88, "DD-r²SCAN": 5.7, "HISS": 5.28, "r²SCAN": 4.7}, "its_width_at_0_K_eV": {"HSE06": 0.64, "DD-r²SCAN": 0.65, "HISS": 0.65, "r²SCAN": 0.64}, "absorbed_light_that_frees_the_carrier_eV": {"DD-r²SCAN": 9.7}, "doubts_on_the_cross_section": "In HSE06 the capture releases over three times its relaxation energy, where one vibration gives far too little, and other routes usually take over. An attractive centre often captures much faster through its hydrogen-like states.", "direct_multiphonon_cross_section_at_300_K_cm²": {"HSE06": "under 1e-24", "DD-r²SCAN": "under 1e-24", "HISS": "under 1e-24", "r²SCAN": "under 1e-24"}, "in_HSE06": {"coupling_eV_per_u½Å": 0.016, "coupling_taken_at": "Hf_Si–v_Si(+1)", "Sommerfeld_factor_at_300_K": 25.0}}, "hole_capture": {"reaction": "Hf_Si–v_Si(0) + h⁺ → Hf_Si–v_Si(+1)", "centre": "neutral", "energy_released_eV": {"HSE06": 1.01, "DD-r²SCAN": 2.77, "HISS": 1.63, "r²SCAN": 0.26}, "barrier_rests_on_an_extended_curve_in": "HSE06, DD-r²SCAN, HISS and r²SCAN", "barrier_on_the_curves_eV": {"HSE06": 0.04, "HISS": 0.01}, "Marcus's_barrier_eV": {"HSE06": 0.06, "DD-r²SCAN": 0.07, "HISS": 0.01, "r²SCAN": 0.22}, "emitted_light_eV": {"DD-r²SCAN": 0.88}, "its_width_at_0_K_eV": {"DD-r²SCAN": 0.63}, "absorbed_light_that_frees_the_carrier_eV": {"HSE06": 2.94, "DD-r²SCAN": 4.88, "HISS": 3.69, "r²SCAN": 1.91}, "doubts_on_the_cross_section": "A value over 1.0e-14 cm² passes what s-wave scattering allows at 300 K, so it only shows that the capture is very fast.", "direct_multiphonon_cross_section_at_300_K_cm²": {"HSE06": 7.1e-15, "DD-r²SCAN": 7.1e-16, "HISS": 1.7e-14, "r²SCAN": 6.7e-17}, "its_range_among_the_hybrids_in_decades": 1.4, "in_HSE06": {"coupling_eV_per_u½Å": 0.014, "coupling_taken_at": "Hf_Si–v_Si(+1)", "Sommerfeld_factor_at_300_K": 1.0, "coefficient_at_300_K_cm³_per_s": 4e-08, "cross_section_cm²": {"150 K": 8.8e-15, "450 K": 6.2e-15}, "its_activation_energy_near_300_K_eV": -0.01}}, "agreement_between_methods": {"the_level_lies": {"in the gap's lower half": "HSE06, DD-r²SCAN, HISS and r²SCAN"}, "the_lower_barrier_on_the_curves_is": {"the hole's": "HSE06, DD-r²SCAN, HISS and r²SCAN"}, "the_electron's_capture_is": {"inverted": "HSE06, DD-r²SCAN, HISS and r²SCAN"}, "the_hole's_capture_is": {"not inverted": "HSE06, HISS and r²SCAN", "inverted": "DD-r²SCAN"}, "range_of_λ_among_the_hybrids_as_percent_of_its_mean": 18}, "atoms_in_HSE06": {"orbital_that_takes_the_carrier": "By Löwdin's projections at x = 0.5 and one k-point, which can make like atoms differ, it has 73% on O4 (mostly p) and 10% on O9 (mostly p), and 1% on the half of the atoms that is furthest from the defect.", "bonds_and_near_distances_that_change_most_Å_from_+1_to_0": ["O4–Hf1 2.471 → 2.054", "O7–Hf1 1.931 → 2.045", "O2–Hf1 2.715 → 2.827", "Si1–O4 1.689 → 1.598", "O1–Hf1 2.412 → 2.498", "O4–O2 2.660 → 2.732", "Si1–O8 1.601 → 1.643", "O4–O3 2.687 → 2.727"], "columns": "atom | place at x = 0, in Å from the defect's middle | move to x = 1, in Å | moments at x = 0 and 1, in μB | Bader charges likewise", "nearest_atoms": ["O1 | 0.23 0.98 -0.12 | -0.07 0.05 -0.02 | 0.00 0.00 | -0.14 -0.12", "Hf1 | 0.49 -1.25 0.76 | -0.19 -0.09 -0.14 | 0.01 0.00 | 2.76 2.79", "O2 | -1.07 0.96 0.48 | -0.08 0.12 -0.05 | 0.01 0.00 | -0.77 -0.79", "O3 | 0.09 0.95 -1.53 | -0.04 0.08 -0.02 | 0.02 0.00 | -0.74 -0.77", "O4 | -1.30 -1.27 -0.94 | 0.17 -0.05 0.08 | 0.82 0.00 | -0.91 -1.54", "O5 | 0.88 -2.81 -0.23 | 0.08 -0.12 0.06 | 0.01 0.00 | -1.46 -1.48", "O6 | -0.53 -2.04 2.14 | -0.02 -0.07 0.01 | 0.00 0.00 | -1.46 -1.48", "O7 | 2.11 -1.20 1.81 | -0.11 0.09 -0.08 | 0.00 0.00 | -1.48 -1.55", "Si1 | -1.63 -2.09 -2.38 | 0.06 0.01 0.19 | 0.03 0.00 | 3.33 3.33", "O8 | -2.73 -1.38 -3.31 | 0.04 0.03 0.14 | 0.01 0.00 | -1.67 -1.67", "O9 | -2.15 -3.46 -1.73 | -0.06 -0.07 -0.08 | 0.09 0.00 | -1.62 -1.68", "O10 | 3.21 -0.73 4.17 | -0.05 0.09 -0.06 | 0.00 0.00 | -1.67 -1.68"]}, "curves_in_HSE06": {"columns": "x | Q in u½Å | the cell's energy in eV above its own minimum, of Hf_Si–v_Si(+1) | of Hf_Si–v_Si(0). Brackets mark a point that the curve leaves out, as one charge's electrons are changing their state there or before it, and a dash one that wasn't obtained.", "points": ["-1.58 | -7.82 | 2.605 | 7.760", "-1.16 | -5.74 | 1.402 | 5.770", "-0.75 | -3.72 | 0.595 | 4.085", "-0.35 | -1.75 | 0.133 | 2.661", "0.00 | 0.00 | 0.000 | 1.598", "0.25 | 1.24 | 0.070 | 0.971", "0.50 | 2.48 | 0.282 | 0.470", "0.75 | 3.71 | 0.611 | 0.129", "1.00 | 4.95 | (0.910) | 0.000", "1.27 | 6.27 | (1.146) | 0.184", "1.47 | 7.29 | – | 0.635", "1.67 | 8.29 | – | 1.440", "1.87 | 9.25 | – | 2.648"]}, "host_crystal": {"primitive_cell_Å": ["4.9192 0.0000 0.0000", "-2.4596 4.2602 0.0000", "0.0000 0.0000 5.4160"], "supercell_matrix": [[-2, 1, 0], [-2, -3, 0], [2, 1, 2]], "nearest_image_Å": 13, "means_over_directions_in_r²SCAN": {"optical_permittivity": 2.4, "static_permittivity": 4.5, "mean_longitudinal_optical_phonon_meV": 124}, "masses_of_one_band_and_valley_in_HSE06": {"electron": {"density_of_states": 0.49, "harmonic_mean": 0.49}, "hole": {"density_of_states": 4.2, "harmonic_mean": 3.0}}}, "notes_on_the_results": {"notes_with_values_in_HSE06_unless_they_name_another_method": ["In HISS the carrier changes its orbital on the defect between the minima. The curves keep to one orbital, so barriers beyond that change are less sure.", "A level that involves a strongly relaxed state can depend on the cell. "]}, "run_times": ["HSE06 relaxation and search for lower electronic states in our DFT code, 3 runs (143 atoms): 21 to 49 s each on one H100.", "HSE06 in our DFT code: both charges' relaxations, the points of both curves, and the searches for lower electronic states (143 atoms): 130 s on one H100.", "HSE06 relaxation of the perfect supercell, and band edges in the primitive cell, in our DFT code (144 atoms): 15 s on one H200.", "HSE06 electron–phonon couplings with the band edges in our DFT code (143 atoms): 117 s on one H100.", "DD-r²SCAN in our DFT code: both charges' relaxations, the points of both curves, and the searches for lower electronic states (143 atoms): 244 s on one H100.", "DD-r²SCAN relaxation of the perfect supercell, and band edges in the primitive cell, in our DFT code (144 atoms): 14 s on one H200.", "HISS in our DFT code: both charges' relaxations, the points of both curves, and the searches for lower electronic states (143 atoms): 189 s on one H100.", "HISS relaxation of the perfect supercell, and band edges in the primitive cell, in our DFT code (144 atoms): 24 s on one H200.", "r²SCAN in our DFT code: both charges' relaxations, the points of both curves, and the searches for lower electronic states (143 atoms): 609 s on 32 vCPUs (AMD EPYC 9755).", "r²SCAN relaxation of the perfect supercell, and band edges in the primitive cell, in our DFT code (144 atoms): 10 s on 32 vCPUs (AMD EPYC)."]}